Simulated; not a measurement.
{"formula": "Sr2Pd5Sn3", "space_group": "Ibam", "property": "relaxed structure and formation energy", "method": {"name": "r²SCAN", "program": "dft", "known_error": "On alloys and other crystals with few anions or none in our tests, it missed measured formation enthalpies by 0.05 eV per atom and volumes by 1.5% on average. Its competing phases and elements may have used any of our builds. Put on one zero, their energies agreed within 0.13 meV per atom in nine of ten, but about one magnetic run in fifty ended in another state."}, "notes": ["A learned potential took the relaxation's first steps, and DFT finished it. No distortion of lower symmetry was looked for, except any that an order of spins or orbitals brings, so the crystal may be unstable against one.", "The values with spin–orbit coupling rest on a further run, with no atom moved. All the others leave it out.", "The hull is built from a list of measured and predicted phases of these elements, in the same method. Most of those were relaxed by a learned potential and then loosely by DFT, which in a few left the potential's cell as it was.", "In our tests the cohesive energies of 22 transition metals missed by 0.4 eV per atom on average, and a compound carries its elements' errors in proportion.", "The states at the Fermi level are averaged over about 0.1 eV.", "A label such as Pd1 counts that element's sites, in the structure's order.", "The formation energy is relative to fcc Sr (ferromagnetic in r²SCAN, unlike the real metal; the moments lower that metal by about 8 meV per Sr atom), fcc Pd (ferromagnetic in r²SCAN, unlike the real metal; the moments lower that metal by about 10 meV per Pd atom) and grey Sn.", "Our list of phases has no other structure of this formula, so none was compared.", "r²SCAN puts grey tin, the reference for Sn, about 0.1 eV per atom too far below white tin, the metal (against the real difference in Mehl et al., arXiv:2010.07168). So a metal's formation energy can be about 0.1 eV too high for each Sn atom, as our fit to measured intermetallics also finds, with a wide scatter. That changes its energy above the hull only where elemental Sn is a competing phase."], "structure": {"cell": {"a": 11.005, "b": 12.672, "c": 6.411}, "sites": [["Sr", "8j", 0.2322, 0.1305, 0], ["Pd", "4a", 0, 0, 0.25], ["Pd", "8g", 0, 0.2821, 0.25], ["Pd", "8j", 0.1632, 0.3958, 0], ["Sn", "4b", 0.5, 0, 0.25], ["Sn", "8j", 0.1016, 0.8588, 0]], "relaxed_in": "r²SCAN", "before_relaxation": {"source": "a calculated one from the Alexandria database", "space_group": "Ibam", "cell": {"a": 11.15, "b": 12.796, "c": 6.408}, "sites": [["Sr", "8j", 0.2315, 0.1315, 0], ["Pd", "4a", 0, 0, 0.25], ["Pd", "8g", 0, 0.2833, 0.25], ["Pd", "8j", 0.165, 0.3966, 0], ["Sn", "4b", 0.5, 0, 0.25], ["Sn", "8j", 0.102, 0.858, 0]]}}, "values": {"formation_energy_eV_per_atom": -0.694, "energy_above_hull_meV_per_atom": 28, "cohesive_energy_eV_per_atom": 4.08, "band_gap_eV": 0.0, "states_at_fermi_level_per_eV_per_atom": 0.39, "unenhanced_sommerfeld_coefficient_mJ_per_K2_per_mol_of_atoms": 0.93, "density_g_per_cm3": 7.9, "volume_Å3_per_atom": 22.35, "magnetic_order": "none", "formation_energy_with_spin_orbit_eV_per_atom": -0.69, "band_gap_with_spin_orbit_eV": 0.0, "states_at_fermi_level_with_spin_orbit_per_eV_per_atom": 0.4, "dimensions_of_bonding": 3, "is_polar": false, "nearest_neighbours_Å": {"Pd–Sn": 2.63, "Sr–Pd": 3.19}, "neighbours": {"Sr": "10 Pd at 3.19 to 3.58 Å and 3 Sn (1 at 3.42 and 2 at 3.52 Å) [4 more Sn at 3.68 to 3.74 Å]", "Pd1": "4 Sn at 2.65 Å, 2 Pd at 3.21 Å and 4 Sr at 3.44 Å", "Pd2": "3 Sn (2 at 2.65 and 1 at 2.76 Å), 5 Pd (2 at 2.81, 2 at 3.21 and 1 at 3.57 Å) and 4 Sr (2 at 3.53 and 2 at 3.58 Å)", "Pd3": "3 Sn (1 at 2.63 and 2 at 2.75 Å), 2 Pd at 2.81 Å and 4 Sr (1 at 3.19, 2 at 3.42 and 1 at 3.45 Å)", "Sn1": "6 Pd (4 at 2.75 and 2 at 2.76 Å) and 2 Sn at 3.21 Å", "Sn2": "5 Pd (1 at 2.63 and 4 at 2.65 Å) and 3 Sr (1 at 3.42 and 2 at 3.52 Å) [2 more Sr at 3.68 to 3.73 Å]"}, "lowest_mixture_of_other_formulas": [{"formula": "SrPd2Sn", "space_group": "Pnma", "share_of_atoms": 0.4, "formation_energy_eV_per_atom": -0.744, "structure_is_from": "Alexandria"}, {"formula": "SrPd4Sn2", "space_group": "I4/mcm", "share_of_atoms": 0.35, "formation_energy_eV_per_atom": -0.678, "structure_is_by_analogy": true}, {"formula": "SrPd2Sn2", "space_group": "P2_1/m", "share_of_atoms": 0.25, "formation_energy_eV_per_atom": -0.747, "structure_is_from": "OQMD"}], "energy_above_that_mixture_meV_per_atom": 28}, "notes_on_the_results": {"notes": ["The relaxed crystal is itself among the listed phases, one from Alexandria.", "No lower state came from starting with parallel spins."]}, "run_times": {"relaxation_and_ground_state": ["The learned potential PET-MAD, first guess at the structure, which DFT may not use (20 atoms): 17 s on 4 vCPUs (AMD EPYC).", "r²SCAN single point, 2 runs (20 atoms): 46 s (96 k-points, light settings) and 47 s (24 k-points, spin-polarised) on 4 vCPUs (Intel Xeon).", "r²SCAN single point, 3 runs (20 atoms): from 23 s (96 k-points, spin-polarised, light settings) to 38 s (256 k-points) on 16 vCPUs (Intel Xeon), summing to 97 s.", "r²SCAN relaxation (20 atoms, 96 k-points, 5 steps): 49 s on 16 vCPUs (Intel Xeon).", "r²SCAN single point with band energies (20 atoms, 96 k-points, bands at 117 k-points): 74 s on 16 vCPUs (Intel Xeon).", "r²SCAN single point with density of states (20 atoms, 45 k-points, 360-point k-mesh for the density of states): 33 s on 16 vCPUs (Intel Xeon).", "r²SCAN+SOC single point with density of states (20 atoms, 45 k-points, 360-point k-mesh for the density of states): 97 s on 16 vCPUs (Intel Xeon).", "Together these used 1.7 vCPU-hours."]}}